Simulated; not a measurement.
{"formula": "Sr2Ir3PtSi4", "space_group": "P-4m2", "property": "Mössbauer parameters", "of": {"nucleus": "193Ir"}, "method": {"name": "r²SCAN", "program": "dft", "known_error": "These runs use's own PAW data, which differ from the ground state's."}, "notes": ["Spin–orbit coupling is left out, which can move the gradients at and beside Ir and Pt. In our tests it moved some heavy elements' by next to nothing, and Bi's in Bi₂Se₃ by over half."], "structure": {"cell": {"a": 4.157, "c": 10.254}, "sites": [["Sr", "2g", 0, 0.5, 0.2545], ["Ir", "1a", 0, 0, 0], ["Ir", "2g", 0, 0.5, 0.6234], ["Pt", "1b", 0.5, 0.5, 0], ["Si", "1c", 0.5, 0.5, 0.5], ["Si", "1d", 0, 0, 0.5], ["Si", "2g", 0, 0.5, 0.8696]], "relaxed_in": "r²SCAN", "starting_structure": "a calculated one from the Alexandria database"}, "values": {"sites": {"Ir1": {"isomer_shift_mm_per_s": -0.18, "quadrupole_splitting_mm_per_s": -0.39, "Vzz_1e21_V_per_m2": -2.54, "asymmetry": 0, "Vzz_axis": "along c"}, "Ir2": {"isomer_shift_mm_per_s": 1.37, "quadrupole_splitting_mm_per_s": -1.89, "Vzz_1e21_V_per_m2": -12.2, "asymmetry": 0.11, "Vzz_axis": "along c (towards a neighbouring Si)"}}, "mean_isomer_shift_mm_per_s": 0.85}, "ground_state": {"method": "r²SCAN", "program": "dft", "energy_above_hull_meV_per_atom": 98, "magnetic_order": "none"}, "notes_on_the_results": {"notes": ["The parameters are for atoms at rest. Velocities are for the γ ray of 73 keV. The splitting has the sign of eQVzz, for the ground level's tabulated quadrupole moment Q of +751 mb (Stone, IAEA, INDC(NDS)-0833, 2021). A site's number counts its element's sites in the structure's order.", "By Löwdin's projections in the DFT code, Ir1's d orbitals hold 8.08 electrons, and dxy + dx²−y² − (dxz + dyz)/2 − dz² is −0.19, with z along the axis of Vzz; Ir2's d orbitals hold 8.16 electrons, and dxy + dx²−y² − (dxz + dyz)/2 − dz² is +0.01, with z along the axis of Vzz. These counts move charge from anions to cations, so they compare only between sites with like neighbours, and to about 0.03 electron. A positive imbalance makes Vzz more positive, but uneven p orbitals, which aren't counted, often outweigh it.", "The isomer shift is against Ir metal, from the density at the nucleus by a straight line that is fitted to the measured shifts of 7 sites. So few sites make the known error itself unsure, and five of them are complex ions, which we calculated in salts of our own choice.", "The remaining notes are on the crystal's structure and ground state.", "Spin–orbit coupling takes the ground state's density of states at the Fermi level from 0.53 to 0.41 per eV per atom."]}, "run_times": {"this_property": ["r²SCAN single point with electric field gradients (10 atoms, 2,250 k-points): 2.5 min on 4 vCPUs (Intel Xeon).", "r²SCAN single point with electric field gradients on a coarser k-mesh as a check (10 atoms, 1,024 k-points): 30 s on 4 vCPUs (Intel Xeon).", "r²SCAN single point (10 atoms, 486 k-points): 32 s on 4 vCPUs (AMD EPYC).", "Together these used 14 vCPU-minutes."]}}